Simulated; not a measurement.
{"formula": "Sc2ZrAl", "space_group": "I4/mmm", "property": "magnetic ground state among collinear orders", "method": {"name": "r²SCAN", "program": "dft", "known_error": "On metals with no moment on V to Ni or in an f shell in our tests, it told rightly whether a magnet has a net moment or is an antiferromagnet in 4 of 7, gave moments to 7 of 18 that have no magnetic order, and made weak magnets' moments several times too large. Its competing phases and elements may have used any of our builds. Put on one zero, their energies agreed within 0.13 meV per atom in nine of ten, but about one magnetic run in fifty ended in another state."}, "notes": ["The moments are spins alone, and a site's is that within a sphere whose radius is about 0.4 of its atom's shortest bond."], "caution": "Some of these results are doubtful; see the notes after them.", "values": {"magnetic_order": "antiferromagnetic", "kind_of_order_is_decided_in_this_method": true, "net_moment_μB_per_formula_unit": 0.0, "site_moments_μB": {"Zr": [0.47, -0.47], "Al": [0.03, -0.03]}, "list_of_orders": [{"order": "the ground state's order (spins opposed in none of the Zr–Zr pairs at 4.29 Å and all at 5.56 Å)", "energy_meV_per_magnetic_atom": -7.6}, {"order": "parallel spins (0.3 μB on Zr)", "energy_meV_per_magnetic_atom": 0}, {"order": "spins opposed in half of the Zr–Zr pairs at 4.29 Å and half at 5.56 Å", "energy_meV_per_magnetic_atom": 1.2}, {"order": "no moments", "energy_meV_per_magnetic_atom": 9.2}]}, "structure": {"cell": {"a": 4.286, "c": 9.327}, "sites": [["Sc", "4d", 0, 0.5, 0.25], ["Zr", "2a", 0, 0, 0], ["Al", "2b", 0, 0, 0.5]], "relaxed_in": "r²SCAN", "starting_structure": "a calculated one from the Alexandria database"}, "ground_state": {"method": "r²SCAN", "program": "dft", "energy_above_hull_meV_per_atom": 75}, "notes_on_the_results": {"notes": ["By their coarse meshes of k-points, the list's energies can be several meV off.", "Spins are parallel out to 4.29 Å, and opposed in all of the Zr–Zr pairs at 5.56 Å and in none at 6.06 Å. The spins form alternating (001) layers, 4.7 Å apart. DFT often gives a metal weak moments that the real one lacks, so this one's may not be real.", "This is the lowest state found from five collinear starts. The list's distances and energies, per Zr, are from rougher runs with fewer k-points, on the structure relaxed from parallel spins. With the full k-points, and relaxed only where that promised a gain, this state lies 6.3 meV per Zr below parallel spins. Relaxing this order promised next to no gain, so its structure is the one to which the parallel start relaxed."]}}